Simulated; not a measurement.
{"formula": "Ba3Zn2Sb2As2", "space_group": "C2/m", "property": "optical response and colour of a metal", "method": {"name": "r²SCAN+rVV10", "program": "dft", "known_error": "In our tests on 21 metals, its reflectance near 633 nm missed the measured one by 4 percentage points in the median, but by 19 to 28 in copper, TiN and AuAl₂, and in an earlier test by 38 in VN."}, "notes": ["The spectrum is that of independent particles, without local fields or spin–orbit coupling. The free electrons' damping isn't calculated, but taken as 0.1 eV. The transitions between bands are smeared by 0.1 eV, and their lifetimes, which would smooth peaks and dips, are left out.", "A reflectance is a flat surface's at normal incidence, and the colour is that of its mirror reflection in daylight. They and ε are means over polarisations. The film is free-standing and has that mean ε, and the sunlight is AM1.5G. The sphere is far smaller than the wavelength, and a value for a range is a mean over photon energy."], "caution": "Some of these results are doubtful; see the notes after them.", "values": {"unscreened_plasma_energy_of_free_electrons_eV": null, "polarisation_of_plasmon_and_onset": "none, as they are those of the mean ε", "lowest_plasmon_eV": null, "interband_onset_eV": null, "reflectance_percent": {"450 nm": 42, "550 nm": 42, "633 nm": 38, "650 nm": 37}, "permittivity_at_633_nm": {"ε1": 16, "ε2": 5.2}, "interband_ε2": {"0.5 eV": 2.8, "0.75 eV": 1.2, "1 eV": 1.5, "1.25 eV": 2.3, "1.5 eV": 2.4, "2 eV": 5.8, "3 eV": 13, "5 eV": 7.5}, "colour_CIELAB": {"L*": 70, "a*": -3, "b*": -1, "C*": 3}, "sunlight_absorbed_by_an_opaque_piece_percent": 65, "daylight_through_a_10_nm_film_percent": 33, "width_of_hyperbolic_range_eV": 0.27, "absorption_of_a_small_sphere_in_water_um2_per_um3": {"400 to 700 nm": 8.0, "700 to 1350 nm": 1.5}, "mean_interband_ε2_from_800_to_2500_nm": 1.8}, "structure": {"cell": {"a": 17.066, "b": 4.557, "c": 7.674, "beta": 113.27}, "sites": [["Ba", "2a", 0, 0, 0], ["Ba", "4i", 0.1534, 0, 0.5946], ["Zn", "4i", 0.326, 0, 0.0356], ["Sb", "4i", 0.4917, 0, 0.3117], ["As", "4i", 0.2065, 0, 0.157]], "relaxed_in": "r²SCAN+rVV10", "starting_structure": "a calculated one, made by putting other elements into a structure from the Materials Project or the Crystallography Open Database and relaxing it with the learned potential PET-OMat"}, "ground_state": {"method": "r²SCAN+rVV10", "program": "dft", "energy_above_hull_meV_per_atom": 44, "magnetic_order": "none"}, "notes_on_the_results": {"notes": ["In this method it is a semimetal, whose few free carriers depend on how the Fermi level is smeared. Their plasma energy comes out about 1.2 eV (1.5 along c, 1.3 along b and 0.2 perpendicular to the bc plane), which is too rough to count as a value, and the plasmon gets none either.", "Up to 8 eV, the mean ε₂ of the transitions between bands has a local peak of 14 at 3.9 eV. It is already over 1 at 0.3 eV, the lowest energy that is looked at, so no onset is given.", "At 633 nm, depending on the polarisation, the reflectance runs from 36 to 40%, a contrast of 4 points.", "Between 0.5 and 5 eV, a small sphere of it in water absorbs with its most prominent peak at 0.58 eV, where its cross-section for each volume is 11 μm² per μm³ and ε is −3.4 + 3.0i for the polarisation that absorbs most. By 5 eV that cross-section has risen further, to 69. The sphere's plasmon needs ε₁ near −3.5 and a small ε₂.", "From 0.31 eV to 0.58 eV the crystal is hyperbolic: ε₁ is negative for one polarisation and positive for another, and in both larger in size than ε₂. The loss matters least at 0.44 eV, where ε is −16 + 8.1i along c and 12 + 0.19i perpendicular to the bc plane. Its lower end is set by the negative ε₁, and just beyond it ε is −40 + 43i along c. Its upper end is set by the negative ε₁, and just beyond it ε is −2.8 + 2.9i at 4° from c.", "The remaining notes are on the crystal's structure and ground state.", "The ground state's bands, in r²SCAN+rVV10, touch or overlap only slightly, and that functional can close a real gap."]}, "run_times": {"this_property": ["r²SCAN+rVV10 single point with independent-particle optics (9 atoms, 240 k-points, 60-point k-mesh for the optics, 147 bands, k·p interpolation between the k-points): 46 s on 16 vCPUs (AMD EPYC)."]}}